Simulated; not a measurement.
{"formula": "Rb2LiPbCl5", "space_group": "Cmc2_1", "property": "orbital make-up of the electronic states", "method": {"name": "r²SCAN+rVV10, with Löwdin's projections of the states", "program": "our DFT code", "known_error": "In our tests on 61 crystals, our DFT code and VASP agreed within 0.05 eV on a centre and 1 point on a share nine times in ten, but another choice of orbitals often changes a share by 10 to 60% of itself, and typically moves a centre by 0.1 eV, or by 0.3 for an early metal's d and 0.7 for a metal's p."}, "notes": ["Our DFT code projects the states on free atoms' orbitals, made orthogonal by Löwdin's method, and our own script averages over energy, so counts and shares are approximate.", "A shell's centre is the mean energy of the middle 80% of its filled states, over all its element's atoms, and its marks are the means around their 10% and 90% points. Its count includes its share of the bonds, so a formally empty shell has one too.", "Energies are from the valence-band top, and states are counted down to −17 eV. A shell may have gaps between its marks, so its centre is a mean and needn't be a level. Weight in a distant band can pull a mark far out, and the centre too.", "The shares of the highest filled and the lowest empty state are means over any states that are degenerate with them. Those within 0.3 eV can differ, since a flatter band nearby can outweigh that state.", "The rest of the states lies in shells that aren't named, such as most elements' outer s, or in no orbital, as between the atoms. Most metals' empty p shells aren't projected on, so their neighbours' counts and shares take in part of that weight.", "These states are calculated without spin–orbit coupling, which would split Pb 6p and Rb 4p.", "The remaining notes are on the crystal's structure and ground state.", "Without spin–orbit coupling, the gap in r²SCAN+rVV10 of a halide of Tl or Pb is typically about 10% too narrow.", "With spin–orbit coupling a gap in r²SCAN+rVV10 is usually too narrow, so it needn't be nearer the real one than the gap without."], "structure": {"cell": {"a": 4.321, "b": 18.016, "c": 13.36}, "sites": [["Rb", "4a", 0, 0.1042, 0], ["Rb", "4a", 0, 0.1324, 0.3493], ["Li", "4a", 0, 0.4611, 0.264], ["Pb", "4a", 0, 0.1898, 0.6516], ["Cl", "4a", 0, 0.0251, 0.688], ["Cl", "4a", 0, 0.2887, 1.0088], ["Cl", "4a", 0, 0.3235, 0.3006], ["Cl", "4a", 0, 0.341, 0.6725], ["Cl", "4a", 0, 0.4878, 0.92]], "relaxed_in": "r²SCAN+rVV10", "starting_structure": "a calculated one from the Alexandria database"}, "values": {"filled_shells": {"Rb 4p": {"electrons_per_atom": 6.0, "centre_eV": -8.63, "lower_mark_eV": -8.7, "upper_mark_eV": -8.5}, "Pb 6s": {"electrons_per_atom": 2.0, "centre_eV": -5.79, "lower_mark_eV": -7.3, "upper_mark_eV": -0.2}, "Pb 6p": {"electrons_per_atom": 1.3, "centre_eV": null, "lower_mark_eV": null, "upper_mark_eV": -1.9}, "Cl 3p": {"electrons_per_atom": 5.7, "centre_eV": -1.36, "lower_mark_eV": -2.5, "upper_mark_eV": -0.4}}, "shares_within_0.3_eV_of_the_valence_band_top_percent": {"Cl 3p": 81, "Pb 6s": 17, "the rest": 1}, "shares_within_0.3_eV_of_the_conduction_band_bottom_percent": {"Pb 6p": 76, "Cl 3p": 9, "the rest": 14}, "shares_of_the_highest_filled_state_percent": {"Cl 3p": 80, "Pb 6s": 19, "the rest": 1}, "shares_of_the_lowest_empty_state_percent": {"Pb 6p": 76, "Cl 3p": 7, "the rest": 16}}, "ground_state": {"method": "r²SCAN+rVV10", "program": "our DFT code", "energy_above_hull_meV_per_atom": 22, "magnetic_order": "none"}, "notes_on_the_results": {"notes": ["Part of Pb 6p lies far down, among the s bands, which pull its lower mark down to −13.9 eV, and can pull its centre too, which comes out at −3.97 eV, so neither is given as a value.", "The highest energy at which Rb 4p holds most of the states is −8.47 eV, and the next band begins 1.65 eV above that."]}, "run_times": {"this_property": ["Our DFT code, r²SCAN+rVV10 single point with density of states (18 atoms, 108 k-points, 845-point k-mesh for the density of states): 4.9 min on 16 vCPUs (Intel Xeon)."]}}